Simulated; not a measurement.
{"formula": "Ba2SiS4", "space_group": "Ama2", "property": "spin–orbit splittings at the band edges", "method": {"name": "r²SCAN with spin–orbit coupling", "program": "dft", "known_error": "In our tests on 11 semiconductors with no atom heavier than tellurium, r²SCAN's split-off energies were typically 5% under the measured ones (in Carrier and Wei, arXiv:cond-mat/0403409), while its gaps are usually too narrow, and its spin splittings have had only one test against measurement (Sakano et al., arXiv:1205.3005)."}, "notes": ["The bands, and so the gap, were made self-consistent with spin–orbit coupling, with no atom moved.", "Coordinates of k are in the reciprocal axes of the conventional cell.", "The remaining notes are on the crystal's structure and ground state.", "The gap in r²SCAN+rVV10 is typically 20 to 30% too narrow, by our tests."], "caution": "The crystal's structure or ground state is in some doubt; see the notes after the results.", "values": {"r²SCAN_gap_without_the_coupling_eV": 3.46, "r²SCAN_gap_with_the_coupling_eV": 3.46, "valence_top_at": "zone-boundary point k = (0.5, 0.5, 0.5)", "conduction_bottom_at": "near k = (0.33, 0, 0)", "valence_spin_splitting_meV": 0, "valence_spin_splitting_coefficient_α_eV_Å": "under 0.05", "conduction_spin_splitting_meV": 1}, "structure": {"cell": {"a": 10.071, "b": 10.545, "c": 7.379}, "sites": [["Ba", "4a", 0, 0, 0], ["Ba", "4b", 0.25, 0.1798, 0.4483], ["Si", "4b", 0.25, 0.2804, 0.9633], ["S", "4b", 0.25, 0.0994, 0.8344], ["S", "4b", 0.25, 0.4167, 0.7469], ["S", "8c", 0.0751, 0.2939, 0.1256]], "relaxed_in": "r²SCAN+rVV10", "starting_structure": "a calculated one from the Open Quantum Materials Database"}, "ground_state": {"method": "r²SCAN+rVV10", "program": "dft", "energy_above_hull_meV_per_atom": 71, "magnetic_order": "none"}, "notes_on_the_results": {"notes": ["Without the coupling, neither edge is a threefold level that lies clear of the other bands, so no split-off energy is given.", "Spins at the valence edge: the band's two branches lie within 1 meV of each other. Near the zone-boundary point k = (0.5, 0.5, 0.5) they have no splitting that is linear in k, or one with a coefficient under 0.05 eV Å. The fit gives about 0.035, which is too small to be resolved here.", "Spins at the conduction edge: the band's two branches lie 1.3 meV apart. The edge lies 0.104 Å⁻¹ from the zone-boundary point k = (0.5, 0, 0), where time reversal makes them meet, and 55 meV lower than the band there. That is more than the splitting, so the edge has been moved by something else, and no linear coefficient describes it.", "The remaining notes are on the crystal's structure and ground state.", "The crystal lies 71 meV per atom above another structure of this formula, one built by analogy with a form of Sr₂SiS₄, in space group P2_1/m.", "Another structure of this formula, one from the Materials Project in space group Pnma, lies 67 meV per atom below the crystal."]}, "run_times": {"this_property": ["r²SCAN single point, 2 runs (14 atoms): 13 s (32 k-points) and 24 s (96 k-points) on 4 vCPUs (Intel Xeon).", "r²SCAN single point with band energies (14 atoms, 32 k-points, bands at 56 k-points): 14 s on 16 vCPUs (Intel Xeon).", "r²SCAN single point with band energies (14 atoms, 32 k-points, bands at 23 k-points): 25 s on 4 vCPUs (Intel Xeon).", "r²SCAN+SOC single point with band energies (14 atoms, 32 k-points, with a search for the band edges over many further k-points): 35 s on 16 vCPUs (AMD EPYC).", "Together these used 17 vCPU-minutes."]}}